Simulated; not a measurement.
{"formula": "Mg3Cu8Ge", "space_group": "R3m", "property": "relaxed structure and formation energy", "method": {"name": "r²SCAN", "program": "dft", "known_error": "On alloys and other crystals with few anions or none in our tests, it missed measured formation enthalpies by 0.05 eV per atom and volumes by 1.5% on average. Its competing phases and elements may have used any of our builds. Put on one zero, their energies agreed within 0.13 meV per atom in nine of ten, but about one magnetic run in fifty ended in another state."}, "notes": ["A learned potential took the relaxation's first steps, and DFT finished it. No distortion of lower symmetry was looked for, except any that an order of spins or orbitals brings, so the crystal may be unstable against one.", "The hull is built from a list of measured and predicted phases of these elements, in the same method. Most of those were relaxed by a learned potential and then loosely by DFT, which in a few left the potential's cell as it was.", "In our tests the cohesive energies of 22 transition metals missed by 0.4 eV per atom on average, and a compound carries its elements' errors in proportion.", "The states at the Fermi level are averaged over about 0.1 eV.", "A label such as Mg1 counts that element's sites, in the structure's order.", "The formation energy is relative to hcp Mg, fcc Cu and diamond Ge.", "Our list of phases has no other structure of this formula, so none was compared."], "structure": {"cell": {"a": 4.878, "c": 24.053}, "sites": [["Mg", "3a", 0, 0, 0], ["Mg", "3a", 0, 0, 0.1262], ["Mg", "3a", 0, 0, 0.5044], ["Cu", "3a", 0, 0, 0.3144], ["Cu", "3a", 0, 0, 0.8144], ["Cu", "9b", 0.1666, 0.8334, 0.3977], ["Cu", "9b", 0.1668, 0.8332, 0.8974], ["Ge", "3a", 0, 0, 0.628]], "relaxed_in": "r²SCAN", "before_relaxation": {"source": "a calculated one from the Alexandria database", "space_group": "R3m", "cell": {"a": 4.938, "c": 24.354}, "sites": [["Mg", "3a", 0, 0, 0], ["Mg", "3a", 0, 0, 0.126], ["Mg", "3a", 0, 0, 0.5037], ["Cu", "3a", 0, 0, 0.3139], ["Cu", "3a", 0, 0, 0.8138], ["Cu", "9b", 0.1665, 0.8335, 0.3973], ["Cu", "9b", 0.1668, 0.8332, 0.8968], ["Ge", "3a", 0, 0, 0.6278]]}}, "values": {"formation_energy_eV_per_atom": -0.074, "energy_above_hull_meV_per_atom": 63, "cohesive_energy_eV_per_atom": 3.42, "band_gap_eV": 0.0, "states_at_fermi_level_per_eV_per_atom": 0.36, "unenhanced_sommerfeld_coefficient_mJ_per_K2_per_mol_of_atoms": 0.85, "density_g_per_cm3": 6.57, "volume_Å3_per_atom": 13.77, "magnetic_order": "none", "dimensions_of_bonding": 3, "is_polar": true, "nearest_neighbours_Å": {"Cu–Cu": 2.44, "Mg–Cu": 2.83, "Cu–Ge": 2.85}, "neighbours": {"Mg1": "12 Cu (3 at 2.84, 3 at 2.85 and 6 at 2.89 Å), 3 Ge at 2.97 Å and 1 Mg at 3.04 Å", "Mg2": "12 Cu (9 at 2.86 and 3 at 2.88 Å) and 4 Mg (3 at 3.02 and 1 at 3.04 Å)", "Mg3": "12 Cu (6 at 2.83, 3 at 2.87 and 3 at 2.93 Å), 1 Ge at 2.97 Å and 3 Mg at 3.02 Å", "Cu1": "6 Cu at 2.45 Å, 3 Mg at 2.85 Å and 3 Ge at 2.86 Å [icosahedron]", "Cu2": "6 Cu (3 at 2.44 and 3 at 2.45 Å) and 6 Mg (3 at 2.86 and 3 at 2.87 Å) [icosahedron]", "Cu3": "6 Cu (4 at 2.44 and 2 at 2.45 Å), 1 Ge at 2.85 Å and 5 Mg (2 at 2.86, 2 at 2.89 and 1 at 2.93 Å) [icosahedron]", "Cu4": "6 Cu (5 at 2.44 and 1 at 2.45 Å), 4 Mg (2 at 2.83, 1 at 2.84 and 1 at 2.88 Å) and 2 Ge at 2.88 Å [icosahedron]", "Ge": "12 Cu (3 at 2.85, 3 at 2.86 and 6 at 2.88 Å) and 4 Mg at 2.97 Å"}, "lowest_mixture_of_other_formulas": [{"formula": "Mg2Cu3Ge", "space_group": "P6_3/mmc", "share_of_atoms": 0.5, "formation_energy_eV_per_atom": -0.211, "structure_is_from": "the Materials Project"}, {"formula": "MgCu2", "space_group": "Fd-3m", "share_of_atoms": 0.25, "formation_energy_eV_per_atom": -0.126, "structure_is_from": "the Materials Project"}, {"formula": "Cu", "share_of_atoms": 0.25}], "energy_above_that_mixture_meV_per_atom": 63}, "notes_on_the_results": {"notes": ["No lower state came from starting with parallel spins."]}, "run_times": {"relaxation_and_ground_state": ["The learned potential PET-MAD, first guess at the structure, which DFT may not use (12 atoms): 15 s on 4 vCPUs (AMD EPYC).", "r²SCAN single point, 5 runs (12 atoms): from 12 s (64 k-points, spin-polarised) to 41 s (500 k-points) on 4 vCPUs, summing to 2.4 min.", "r²SCAN relaxation (12 atoms, 256 k-points, 4 steps): 10 s on 16 vCPUs (AMD EPYC).", "r²SCAN single point with band energies (12 atoms, 256 k-points, bands at 154 k-points): 15 s on 16 vCPUs (AMD EPYC).", "Together these used 17 vCPU-minutes."]}}